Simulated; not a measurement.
{"property": "capture of carriers at a defect's level", "host": "α-Al₂O₃", "formula": "Al2O3", "space_group": "R-3c", "defect": "Ga on a site of Al next to an interstitial H", "symbol": "Ga_Al–H_i", "level": "(-2/-3)", "method": "Every value is calculated by DFT, and not measured, in our plane-wave PAW DFT code. Each is under its method's name: the screened hybrid HSE06; DD-r²SCAN, which is r²SCAN with a share of 1/ε∞ = 0.322 of unscreened exact exchange; the middle-range hybrid HISS; or plain r²SCAN, whose gap is too narrow. The cell has 190 sites, on r²SCAN's lattice, with one mean-value k-point and smooth cutoffs centred on 510 eV (HSE06 and HISS) and 540 eV (DD-r²SCAN and r²SCAN). Each charge's start came from a search of many sites, shapes and spins in r²SCAN and HSE06, on an earlier build. HSE06 relaxed those starts. To find two states that a downhill path joins, one charge's structure is then given the other charge and relaxed. Each method relaxed both states at those spins, and followed each along the line through the minima, with closed shells kept unpolarised. Lower electronic states were searched for at both minima's structures, and not at the other points. The points take a looser SCF tolerance than the default, which moved a test's energy by under 0.2 meV. Where the carrier leaves its orbital on the defect, the difference of the two curves is extended as a straight line. Levels have Kumagai and Oba's correction (Phys. Rev. B 89, 195205), and count from that method's own band edges. The ions beyond the cell are added, as a second vibration that a point charge displaces, to the relaxation energies, Huang–Rhys factors, light, barriers and cross-sections. Cross-sections follow Alkauskas, Yan and Van de Walle (Phys. Rev. B 90, 075202), on each method's anharmonic curves. All take HSE06's electron–phonon coupling with the bands within 26 meV of the edge, uncorrected for the cell's charge, and a point charge's Sommerfeld factor at HSE06's harmonic mean mass. That analysis is by our own code. There is no spin–orbit coupling, dispersion term, vibrational entropy or narrowing of the gap by vibrations.", "lab_check": {"result": "This kind missed most of the marks that were set before it was compared with measurements. Only its levels passed. The figures are HSE06's, mostly for Si, Ge and GaN, and no gate oxide or silicon nitride was checked.", "levels": "Passed in HSE06 and DD-r²SCAN, and missed in the other two. 55 of 57 were found, and missed by 0.13 eV on average (10% of the gap), and by up to 0.67. DD-r²SCAN's missed by 0.13, HISS's by 0.18 and r²SCAN's by 0.28. Differences within a host missed by 0.14 eV, which is 90% of their mean size, though those over 0.2 eV had the right sign in 93% of pairs. The only three in oxides (Ga₂O₃ and ZnO) were all about 0.4 eV too shallow (34 to 71% of their depth). HSE06's gaps of GaN and AlN are 8% too narrow, and the other hybrids' 5 to 16% too wide. Oxides' gaps may be further off.", "relaxation_energies": "Missed. 20 were too large by 0.17 eV on average (53% of the measured mean), as an offset and not a factor, and the other hybrids' were larger still. In GaN about 0.07 eV of that comes from how the measured ones are defined. Changes within a host were good to 28%, and those over 0.1 eV had the right sign in 96% of pairs. Ten phonon energies were 37% too low, largely as they leave out the ions beyond the cell.", "light": "Missed. All 16 energies were too low, by 0.45 eV on average (17%; DD-r²SCAN's missed by 12% and HISS's by 11%) and by up to 1.3 in ZnO, though changes over 0.2 eV within a host all had the right sign. Ten widths in GaN were within 11% on average, but their order was unreliable.", "cross_sections": "Missed badly. 30 of 44 got a value. The 16 that release under three times their relaxation energy were off by a median factor of 10, and by up to 10⁵. The other 14 were off by a median factor of about 6,000, and by up to 10¹⁰ or more, nearly all too low, as were all 7 at attractive centres.", "barriers": "Missed. The cross-sections' own had a value for only 11, which missed by 0.02 eV on average, or as much as their size. Of the 16 classical barriers on the curves, 8 were under 0.1 eV, and the rest were 0.12 to 2.3 eV. So a high barrier or a small cross-section here doesn't show that the real capture is slow."}, "known_error": "A random sample, of 69 levels of 25 defects, was repeated in HSE06 in a cell about twice as large, at one k-point. In gaps over 2 eV the levels moved by 0.3% of the gap on average, the relaxation energies by 1.5% of their mean and the barriers by 5% of theirs. In narrower gaps those were 1.3%, 7% and 27%, the last mostly in a few cases. Cross-sections typically moved under twofold, but at worst by over 10⁵ (in Ge). By the later, fuller set of those repeats, about one in nine distances between the minima, and one in seven Huang–Rhys factors, moved by 10% or more. Searching 26 crossings in all coordinates changed their barriers by about 20% of their mean, and lowered 5 by over 0.1 eV. In a small cell, VASP's HSE06 repeated 172 sums of the two relaxation energies to 0.3% of their mean in the wider gaps, and to 0.5% in the narrower. In one more it ended in another electronic state, and was 55% higher. A barrier that rests on an extended curve is rough. Searching 61 defects again, with three times the random moves, found a lower state at 7 of their 183 stable charges (4%).", "definitions": "Q is the mass-weighted distance along the straight line from the higher charge's minimum (x = 0) to the lower's (x = 1). A charge's relaxation energy is its energy at the other's structure above its own minimum. Its phonon energy is from the cell's curvature along Q about that minimum, and its Huang–Rhys factor counts the phonons in its relaxation. A barrier on the curves is the least classical energy at which the two states meet, with the carrier at its band's edge. Tunnelling or a crossing off the line can make a real activation energy far lower, and a repulsive centre's field adds to it. Marcus's is (released − λ)²/4λ, for the mean relaxation energy λ, where the two are within twofold. A capture is inverted if it releases more than the final charge's relaxation energy. Light's energies are vertical ones, between the level and that band's edge. They're given where they lie in the gap and both charges keep the carrier on the defect, and don't show that it glows. A width is at half height, for a Gaussian. It takes one vibration along the line for all those in the cell, and so is narrower than they would give wherever soft and stiff ones both take part. A cross-section is for direct capture by many phonons alone, into one final structure, and is the coefficient over √(3kT/m), with the density-of-states mass. It leaves out capture through excited or hydrogen-like states, other vibrations, Auger capture and light, so a real one can be far larger. The carrier is taken to be in its band, though many oxides trap holes by themselves. A host's atom between the sites, with an empty site beside it, has sometimes just swung aside by about 1 Å, with its bonds whole. A small v is a vacancy.", "notes_with_values_in_HSE06_unless_they_name_another_method": ["Some of these results are doubtful; see the notes after them."], "band_gap_eV": {"HSE06": 8.11, "DD-r²SCAN": 10.15, "HISS": 9.45, "r²SCAN": 7.15}, "level_above_valence_band_eV": {"HSE06": 8.04, "DD-r²SCAN": 9.31, "HISS": 8.82, "r²SCAN": 7.29}, "distance_between_the_minima_u½Å": {"HSE06": 1.64, "DD-r²SCAN": 1.68, "HISS": 1.68, "r²SCAN": 1.63}, "longest_move_of_an_atom_Å": {"HSE06": 0.14, "DD-r²SCAN": 0.13, "HISS": 0.13, "r²SCAN": 0.14}, "part_of_each_relaxation_energy_from_ions_beyond_the_cell_eV": 0.39, "states": [{"charge": -2, "net_spin_μB": 1, "structure_in_HSE06": "One Ga lies 0.48 Å from a 6-fold site of Al, with 1 H at 1.55 Å and 6 O at 2.00 to 2.51 Å. One H lies between the sites, with 1 Ga at 1.55 Å and 1 Al at 1.65 Å. Those two atoms are 1.55 Å apart.", "relaxation_energy_eV": {"HSE06": 1.48, "DD-r²SCAN": 1.59, "HISS": 1.6, "r²SCAN": 1.45}, "phonon_energy_meV": {"HSE06": 59, "DD-r²SCAN": 61, "HISS": 61, "r²SCAN": 58}, "Huang_Rhys_factor": {"HSE06": 22.0, "DD-r²SCAN": 23.0, "HISS": 23.0, "r²SCAN": 22.0}}, {"charge": -3, "net_spin_μB": 0, "structure_in_HSE06": "One Ga lies 0.42 Å from a 6-fold site of Al, with 1 H at 1.61 Å and 6 O at 2.11 to 2.60 Å. One H lies between the sites, with 1 Al at 1.61 Å and 1 Ga at 1.61 Å. Those two atoms are 1.61 Å apart.", "relaxation_is_a_rough_one_from_an_extended_curve_in": "r²SCAN", "relaxation_energy_eV": {"HSE06": 1.3, "DD-r²SCAN": 1.51, "HISS": 1.54, "r²SCAN": 1.23}, "phonon_energy_meV": {"HSE06": 57, "DD-r²SCAN": 58, "HISS": 59, "r²SCAN": 55}, "Huang_Rhys_factor": {"HSE06": 20.0, "DD-r²SCAN": 23.0, "HISS": 23.0, "r²SCAN": 19.0}}], "electron_capture": {"reaction": "Ga_Al–H_i(-2) + e⁻ → Ga_Al–H_i(-3)", "centre": "repulsive", "energy_released_eV": {"HSE06": 0.08, "DD-r²SCAN": 0.84, "HISS": 0.62, "r²SCAN": -0.14}, "barrier_on_the_curves_eV": {"DD-r²SCAN": 0.08}, "Marcus's_barrier_eV": {"HSE06": 0.31, "DD-r²SCAN": 0.08, "HISS": 0.14, "r²SCAN": 0.41}, "absorbed_light_that_frees_the_carrier_eV": {"HSE06": 1.56, "DD-r²SCAN": 2.43, "HISS": 2.22, "r²SCAN": 1.3}, "doubts_on_the_cross_section": "With the coupling at Ga_Al–H_i(-2) instead, HSE06 gives 2.1e-21 cm².", "direct_multiphonon_cross_section_at_300_K_cm²": {"HSE06": 1.7e-22, "DD-r²SCAN": 1.3e-18, "HISS": 1.6e-19, "r²SCAN": 2.6e-24}, "its_range_among_the_hybrids_in_decades": 3.9, "in_HSE06": {"coupling_eV_per_u½Å": 0.16, "coupling_taken_at": "Ga_Al–H_i(-3)", "Sommerfeld_factor_at_300_K": 0.00023, "coefficient_at_300_K_cm³_per_s": 3.3e-15, "cross_section_cm²": {"150 K": "under 1e-24", "450 K": 7.4e-21}, "its_activation_energy_near_300_K_eV": 0.25}}, "hole_capture": {"reaction": "Ga_Al–H_i(-3) + h⁺ → Ga_Al–H_i(-2)", "centre": "attractive", "energy_released_eV": {"HSE06": 8.04, "DD-r²SCAN": 9.31, "HISS": 8.82, "r²SCAN": 7.29}, "barrier_on_the_curves_eV": {"HSE06": "over 2.5", "DD-r²SCAN": "over 2.5", "HISS": "over 2.5", "r²SCAN": "over 2.5"}, "Marcus's_barrier_eV": {"HSE06": "over 2.5", "DD-r²SCAN": "over 2.5", "HISS": "over 2.5", "r²SCAN": "over 2.5"}, "emitted_light_eV": {"HSE06": 6.56, "DD-r²SCAN": 7.72, "HISS": 7.22, "r²SCAN": 5.85}, "its_width_at_0_K_eV": {"HSE06": 0.76, "DD-r²SCAN": 0.79, "HISS": 0.79, "r²SCAN": 0.76}, "doubts_on_the_cross_section": "In HSE06 the capture releases over three times its relaxation energy, where one vibration gives far too little, and other routes usually take over. An attractive centre often captures much faster through its hydrogen-like states.", "direct_multiphonon_cross_section_at_300_K_cm²": {"HSE06": "under 1e-24", "DD-r²SCAN": "under 1e-24", "HISS": "under 1e-24", "r²SCAN": "under 1e-24"}, "in_HSE06": {"coupling_eV_per_u½Å": 0.0053, "coupling_taken_at": "Ga_Al–H_i(-2)", "Sommerfeld_factor_at_300_K": 46.0}}, "agreement_between_methods": {"the_level_lies": {"in the gap's upper half": "HSE06, DD-r²SCAN and HISS", "outside the gap": "r²SCAN"}, "the_lower_barrier_on_the_curves_is": {"the electron's": "HSE06, DD-r²SCAN, HISS and r²SCAN"}, "the_electron's_capture_is": {"not inverted": "HSE06, DD-r²SCAN, HISS and r²SCAN"}, "the_hole's_capture_is": {"inverted": "HSE06, DD-r²SCAN, HISS and r²SCAN"}, "range_of_λ_among_the_hybrids_as_percent_of_its_mean": 12}, "atoms_in_HSE06": {"orbital_that_takes_the_carrier": "By Löwdin's projections at x = 0.5 and one k-point, which can make like atoms differ, it has 53% on Ga1 (mostly s), and 2% on the half of the atoms that is furthest from the defect.", "bonds_and_near_distances_that_change_most_Å_from_-2_to_-3": ["O1–Ga1 2.000 → 2.110", "O3–Ga1 2.001 → 2.109", "O2–Ga1 2.001 → 2.108", "O12–Al3 2.077 → 2.141", "Al4–O10 2.077 → 2.141", "Al2–O11 2.077 → 2.140"], "columns": "atom | place at x = 0, in Å from the defect's middle | move to x = 1, in Å | moments at x = 0 and 1, in μB | Bader charges likewise", "nearest_atoms": ["Ga1 | 0.00 0.00 -0.78 | 0.00 0.00 -0.06 | 0.43 0.00 | 1.32 0.76", "H1 | 0.00 0.00 0.78 | 0.00 0.00 0.00 | 0.02 0.00 | -0.62 -0.67", "Al1 | 0.00 0.00 2.43 | 0.00 0.00 -0.05 | 0.02 0.00 | 2.57 2.56", "O1 | -0.87 1.76 -0.38 | -0.04 0.08 0.05 | 0.06 0.00 | -1.66 -1.70", "O2 | 1.96 -0.12 -0.38 | 0.09 -0.01 0.05 | 0.06 0.00 | -1.66 -1.70", "O3 | -1.08 -1.64 -0.38 | -0.05 -0.07 0.05 | 0.07 0.00 | -1.66 -1.70", "O4 | 0.99 1.50 1.81 | 0.01 0.02 0.01 | 0.01 0.00 | -1.73 -1.73", "O5 | 0.81 -1.61 1.81 | 0.01 -0.02 0.01 | 0.01 0.00 | -1.73 -1.73", "O6 | -1.80 0.10 1.81 | -0.03 0.00 0.01 | 0.01 0.00 | -1.73 -1.73", "O7 | 0.75 1.39 -2.73 | 0.00 0.07 -0.12 | 0.06 0.00 | -1.71 -1.73", "O8 | -1.58 -0.04 -2.73 | -0.06 -0.03 -0.12 | 0.06 0.00 | -1.71 -1.73", "O9 | 0.82 -1.35 -2.73 | 0.06 -0.04 -0.12 | 0.06 0.00 | -1.71 -1.73", "Al2 | 2.35 -1.35 -1.77 | -0.04 0.02 0.01 | 0.01 0.00 | 2.59 2.59", "Al3 | -2.35 -1.36 -1.77 | 0.04 0.03 0.01 | 0.01 0.00 | 2.59 2.59", "Al4 | 0.00 2.71 -1.77 | 0.00 -0.05 0.01 | 0.01 0.00 | 2.59 2.59", "O10 | -0.72 4.11 -0.41 | 0.00 0.04 0.01 | 0.00 0.00 | -1.72 -1.72", "O11 | 3.92 -1.44 -0.41 | 0.03 -0.02 0.01 | 0.00 0.00 | -1.72 -1.72", "O12 | -3.20 -2.68 -0.41 | -0.04 -0.02 0.01 | 0.00 0.00 | -1.72 -1.72"]}, "curves_in_HSE06": {"columns": "x | Q in u½Å | the cell's energy in eV above its own minimum, of Ga_Al–H_i(-2) | of Ga_Al–H_i(-3). Brackets mark a point that the curve leaves out, as one charge's electrons are changing their state there or before it, and a dash one that wasn't obtained.", "points": ["-2.45 | -4.01 | 4.141 | –", "-1.17 | -1.92 | 1.190 | (2.358)", "-0.73 | -1.20 | 0.583 | (1.902)", "-0.36 | -0.58 | 0.141 | (1.426)", "0.00 | 0.00 | 0.000 | 0.908", "0.25 | 0.41 | 0.070 | 0.548", "0.50 | 0.82 | 0.276 | 0.253", "0.75 | 1.23 | 0.617 | 0.064", "1.00 | 1.64 | 1.086 | 0.000", "1.37 | 2.24 | 2.008 | 0.143", "1.76 | 2.88 | 3.250 | 0.600", "2.16 | 3.54 | 4.812 | 1.397", "2.58 | 4.23 | 6.754 | 2.596"]}, "host_crystal": {"primitive_cell_Å": ["-4.7596 0.0000 0.0000", "2.3798 -4.1219 0.0000", "-2.3798 1.3740 4.3321"], "supercell_matrix": [[-2, -3, -1], [0, 2, -1], [3, 0, -1]], "nearest_image_Å": 12.7, "means_over_directions_in_r²SCAN": {"optical_permittivity": 3.1, "static_permittivity": 10.1, "mean_longitudinal_optical_phonon_meV": 108}, "masses_of_one_band_and_valley_in_HSE06": {"electron": {"density_of_states": 0.38, "harmonic_mean": 0.38}, "hole": {"density_of_states": 2.1, "harmonic_mean": 0.9}}}, "notes_on_the_results": {"notes_with_values_in_HSE06_unless_they_name_another_method": ["This Ga_Al–H_i(-3) lies 0.11 eV above the lowest that was found at that charge, and so is metastable. The level between the two charges' lowest states is at 7.92 eV from the valence band's edge.", "In the search for starts this pair at -3 lay above its separated parts at every Fermi level, so there it isn't bound, and would last only while they can't move.", "In r²SCAN the level lies outside the gap, so one of the two charges would give up its carrier to a band."]}, "run_times": ["HSE06 relaxation and search for lower electronic states in our DFT code, 4 runs (191 atoms): 19 to 25 s each on one H100.", "HSE06 in our DFT code: both charges' relaxations, the points of both curves, and the searches for lower electronic states (191 atoms): 145 s on one H100.", "HSE06 relaxation of the perfect supercell, and band edges in the primitive cell, in our DFT code (190 atoms): 22 s on one H200.", "HSE06 electron–phonon couplings with the band edges in our DFT code (191 atoms): 107 s on one H100.", "DD-r²SCAN in our DFT code: both charges' relaxations, the points of both curves, and the searches for lower electronic states (191 atoms): 255 s on one H100.", "DD-r²SCAN relaxation of the perfect supercell, and band edges in the primitive cell, in our DFT code (190 atoms): 14 s on one H200.", "HISS in our DFT code: both charges' relaxations, the points of both curves, and the searches for lower electronic states (191 atoms): 192 s on one H100.", "HISS relaxation of the perfect supercell, and band edges in the primitive cell, in our DFT code (190 atoms): 28 s on one H200.", "r²SCAN in our DFT code: both charges' relaxations, the points of both curves, and the searches for lower electronic states (191 atoms): 750 s on 32 vCPUs (AMD EPYC 9755).", "r²SCAN relaxation of the perfect supercell, and band edges in the primitive cell, in our DFT code (190 atoms): 12 s on 32 vCPUs (AMD EPYC)."]}